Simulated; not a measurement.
{"material": "NbO on AlN(000-1)", "family": "contacts to nitride semiconductors", "design": {"semiconductor": "AlN", "face": "(000-1)", "contact": "NbO"}, "name": "NbO on AlN(000-1)", "semiconductor": "AlN", "semiconductor_face": "(000-1)", "contact": "NbO", "contact_structure": "relaxed from COD 1010410", "contact_space_group": "Pm-3m", "spin": "none, so any magnetic order is left out", "terminating_element": null, "segregated_element": null, "method": "Periodic cells of alternating semiconductor and contact, each with two interfaces and its own orientation of the contact, which takes the strain. The learned potential PET-MAD chose each cell's endings and arrangement. Our DFT code then relaxed all but the semiconductor's middle in r²SCAN (PAW, 480 eV). A barrier joins r²SCAN's Fermi level to the bulk's HSE06 band edges through the electrostatic potential in that middle, with spin–orbit coupling in the valence edge. It is the named face's, and the interface energy is the mean of that face's and the opposite one's. The interface energy is against the bulk semiconductor and the strained contact, whose strain energy is the learned potential's, at the chemical potentials given, which are in the middle of any range that is left free, and against the pure element for any added atoms. That with no reservoir has each cell at the potentials that favour it least, of those that the two crystals allow. A relaxation has settled once its forces are under 0.12 eV/Å and the next step promises under 0.03 eV, or once they are under 0.35 eV/Å and two steps have gained under 0.03 eV.", "check_against_measurements": {"summary": "This method failed its comparison with measurements on such contacts. Against published electron barriers of 13 contacts on GaN and AlN, it was 1.16 eV off (root mean square), though studies of n-type and p-type layers differ by more than that among themselves. Within one study, the difference between two contacts was 1.00 eV off, which is worse than the 0.42 eV of predicting none. AlGaN₂, BN, most compounds and interface energies are unchecked. That comparison came before the search was made to favour stoichiometric faces, and a rerun of most of its cases was still worse than predicting none. The calculated gaps of GaN and AlN are 3.15 and 5.61 eV, against a measured 3.43 (Liu et al., MRS Proceedings) and 6.02 (Physical Review B 82, 075208, 2010). So these values are this method's, and aren't known to be a real contact's.", "properties": {}}, "notes": ["with one cell, the barrier is that of the arrangement found, and another search could give a different one", "on this polar face the barrier is rough, as the potential's slope in the semiconductor's middle is followed in a straight line to the face", "every interface is clean and at 0 K; the search lets the outer 3 to 4 Å of each crystal mix, which for a reactive metal can take up most or all of the contact, as that may be only 11 Å thick", "the search is short and can miss the lowest arrangement, and the barriers have no image lowering or band bending", "the k-mesh is shifted to leave out the zone's centre, so states at a band's very edge aren't sampled; a negative barrier means that the Fermi level lies in the band, and its size is rough", "VASP supplied the band edges' small steps from the k-mesh to the true extrema, and the spin–orbit shift", "in choosing the cells, any more or less N than a stoichiometric face has was priced at whichever end of the semiconductor's range of chemical potentials favours it least", "the search could add or remove outer atoms, so the element that meets the contact needn't be the one that usually ends this face"], "electron_barrier_eV": 1.84, "hole_barrier_eV": 3.77, "hse06_band_gap_eV": 5.61, "interface_energy_J_per_m2": 0.12, "interface_energy_with_no_reservoir_J_per_m2": 1.19, "values_are": "means over the cells", "cells_without_a_result": 0, "barrier_standard_error_eV": 0.27, "barrier_standard_error_is": "from the 0.27 eV by which such a contact's cells usually scatter", "chemical_potentials_against_the_elements_eV": {"Al": -1.63, "N": -1.63, "Nb": -2.22, "O": -2.22}, "cells": [{"contact_face": "(111)", "contact_strains_percent": [4.2, 4.2], "area_angstrom2": 33.4, "formula": "Al36N36Nb17O19", "electron_barrier_eV": 1.84, "hole_barrier_eV": 3.77, "interface_energy_J_per_m2": 0.12, "rough_electron_barrier_at_the_opposite_face_eV": 2.58, "k_mesh": [6, 6, 1], "largest_force_eV_per_angstrom": 0.103, "relaxation_settled": true, "thickest_mixed_layer_angstrom": 0.0, "contact_atoms": 36, "contact_atoms_over_3.6_angstrom_from_the_semiconductors": 24, "structure_from_the_learned_potential": {"lattice_angstrom": [[6.212, 0.0, 0.0], [3.106, 5.38, 0.0], [-3.4, -1.96, 36.704]], "species": ["O", "O", "O", "Nb", "Nb", "Nb", "O", "O", "O", "Al", "Al", "Al", "Al", "N", "N", "N", "N", "Al", "Al", "Al", "Al", "N", "N", "N", "N", "Al", "Al", "Al", "Al", "N", "N", "N", "N", "Al", "Al", "Al", "Al", "N", "N", "N", "N", "Al", "Al", "Al", "Al", "N", "N", "N", "N", "Al", "Al", "Al", "Al", "N", "N", "N", "N", "Al", "Al", "Al", "Al", "N", "N", "N", "N", "Al", "Al", "Al", "Al", "N", "N", "N", "N", "Al", "Al", "Al", "Al", "N", "N", "N", "N", "Nb", "Nb", "O", "O", "O", "O", "Nb", "Nb", "Nb", "O", "O", "O", "Nb", "Nb", "Nb", "O", "O", "O", "Nb", "Nb", "Nb", "O", "O", "O", "Nb", "Nb", "Nb"], "cartesian_positions_angstrom": [[3.096, 3.592, -14.331], [6.217, 3.59, -14.338], [4.659, 0.893, -14.334], [4.661, 4.606, -13.178], [2.996, 1.732, -13.181], [6.32, 1.732, -13.179], [2.988, 0.068, -11.989], [0.119, 0.069, -11.989], [1.553, 2.558, -11.989], [4.66, 2.691, -10.303], [3.097, 0.006, -10.196], [0.011, 0.007, -10.196], [1.553, 2.679, -10.196], [4.659, 0.906, -9.683], [6.204, 3.582, -9.682], [3.115, 3.582, -9.682], [1.554, 0.897, -9.614], [4.659, 0.903, -7.752], [6.207, 3.584, -7.751], [3.111, 3.584, -7.751], [1.553, 0.897, -7.726], [9.312, 5.376, -7.179], [7.765, 2.696, -7.179], [6.217, 5.376, -7.179], [4.659, 2.69, -7.173], [-0.002, -0.002, -5.266], [7.765, 2.692, -5.266], [6.215, 5.378, -5.266], [4.659, 2.69, -5.263], [4.659, 0.896, -4.686], [6.212, 3.586, -4.686], [1.553, 0.896, -4.692], [3.106, 3.586, -4.686], [4.659, 0.897, -2.781], [6.212, 3.586, -2.781], [1.553, 0.897, -2.781], [3.106, 3.586, -2.781], [0.0, 0.0, -2.193], [7.765, 2.69, -2.193], [6.212, 5.38, -2.193], [4.659, 2.69, -2.193], [0.0, 0.0, -0.294], [7.765, 2.69, -0.294], [6.212, 5.38, -0.294], [4.659, 2.69, -0.294], [4.659, 0.897, 0.294], [6.212, 3.586, 0.294], [1.553, 0.897, 0.294], [3.106, 3.586, 0.294], [4.659, 0.897, 2.193], [6.212, 3.586, 2.193], [1.553, 0.897, 2.193], [3.106, 3.586, 2.193], [0.0, 0.0, 2.781], [7.765, 2.69, 2.781], [6.212, 5.38, 2.781], [4.659, 2.69, 2.781], [0.002, 0.001, 4.674], [7.763, 2.688, 4.664], [6.21, 5.378, 4.664], [4.662, 2.691, 4.676], [4.652, 0.891, 5.271], [6.221, 3.591, 5.296], [1.56, 0.9, 5.296], [3.098, 3.582, 5.271], [3.091, 3.581, 7.145], [4.647, 0.886, 7.145], [6.227, 3.595, 7.186], [1.562, 0.902, 7.186], [4.658, 2.689, 7.702], [9.315, 5.377, 7.721], [3.106, 0.003, 7.86], [1.556, 2.688, 7.86], [4.614, 2.661, 9.531], [9.282, 5.357, 9.563], [3.151, 0.046, 9.77], [1.615, 2.704, 9.771], [3.179, 3.619, 10.247], [4.726, 0.94, 10.247], [6.141, 3.546, 10.372], [1.462, 0.843, 10.416], [4.588, 4.312, 11.828], [6.029, 1.814, 11.832], [9.103, 5.254, 12.891], [4.241, 2.449, 12.89], [6.0, 5.207, 12.951], [7.511, 2.596, 12.953], [4.366, 0.584, 14.061], [2.686, 3.492, 14.064], [5.984, 3.455, 14.059], [5.907, 1.634, 15.281], [2.826, 1.633, 15.233], [4.367, 4.305, 15.28], [5.816, 5.288, 16.499], [9.11, 5.26, 16.466], [7.485, 2.392, 16.498], [2.802, 3.42, 17.641], [5.931, 3.425, 17.627], [4.363, 0.727, 17.638], [6.01, 1.574, 18.766], [2.713, 1.569, 18.764], [4.369, 4.416, 18.768], [5.909, 5.216, 19.999], [9.027, 5.214, 19.988], [7.47, 2.521, 19.994], [2.723, 3.475, 21.277], [6.01, 3.474, 21.276], [4.368, 0.624, 21.278]]}, "structure_relaxed_in_r2scan": {"lattice_angstrom": [[6.212, 0.0, 0.0], [3.106, 5.38, 0.0], [-3.438, -1.985, 36.664]], "species": ["O", "O", "O", "Nb", "Nb", "Nb", "O", "O", "O", "Al", "Al", "Al", "Al", "N", "N", "N", "N", "Al", "Al", "Al", "Al", "N", "N", "N", "N", "Al", "Al", "Al", "Al", "N", "N", "N", "N", "Al", "Al", "Al", "Al", "N", "N", "N", "N", "Al", "Al", "Al", "Al", "N", "N", "N", "N", "Al", "Al", "Al", "Al", "N", "N", "N", "N", "Al", "Al", "Al", "Al", "N", "N", "N", "N", "Al", "Al", "Al", "Al", "N", "N", "N", "N", "Al", "Al", "Al", "Al", "N", "N", "N", "N", "Nb", "Nb", "O", "O", "O", "O", "Nb", "Nb", "Nb", "O", "O", "O", "Nb", "Nb", "Nb", "O", "O", "O", "Nb", "Nb", "Nb", "O", "O", "O", "Nb", "Nb", "Nb"], "cartesian_positions_angstrom": [[3.092, 3.598, -14.308], [6.233, 3.598, -14.312], [4.662, 0.878, -14.308], [4.662, 4.595, -13.182], [3.02, 1.744, -13.181], [6.31, 1.74, -13.182], [2.977, 0.076, -11.993], [0.132, 0.076, -11.993], [1.554, 2.54, -11.992], [4.658, 2.69, -10.37], [3.098, 0.004, -10.212], [0.008, 0.005, -10.213], [1.553, 2.681, -10.212], [4.659, 0.904, -9.681], [6.205, 3.583, -9.681], [3.112, 3.583, -9.681], [1.553, 0.897, -9.611], [4.659, 0.906, -7.773], [6.204, 3.582, -7.773], [3.114, 3.582, -7.773], [1.553, 0.896, -7.736], [9.311, 5.376, -7.172], [7.765, 2.698, -7.172], [6.219, 5.376, -7.172], [4.659, 2.69, -7.164], [-0.002, -0.001, -5.273], [7.765, 2.692, -5.273], [6.214, 5.378, -5.273], [4.659, 2.69, -5.27], [4.659, 0.896, -4.677], [6.212, 3.587, -4.677], [1.553, 0.897, -4.681], [3.105, 3.587, -4.677], [4.659, 0.897, -2.781], [6.212, 3.586, -2.781], [1.553, 0.897, -2.781], [3.106, 3.586, -2.781], [0.0, 0.0, -2.193], [7.765, 2.69, -2.193], [6.212, 5.38, -2.193], [4.659, 2.69, -2.193], [0.0, 0.0, -0.294], [7.765, 2.69, -0.294], [6.212, 5.38, -0.294], [4.659, 2.69, -0.294], [4.659, 0.897, 0.294], [6.212, 3.586, 0.294], [1.553, 0.897, 0.294], [3.106, 3.586, 0.294], [4.659, 0.897, 2.193], [6.212, 3.586, 2.193], [1.553, 0.897, 2.193], [3.106, 3.586, 2.193], [0.0, 0.0, 2.781], [7.765, 2.69, 2.781], [6.212, 5.38, 2.781], [4.659, 2.69, 2.781], [0.003, 0.002, 4.684], [7.764, 2.689, 4.672], [6.211, 5.38, 4.672], [4.662, 2.692, 4.686], [4.652, 0.892, 5.26], [6.223, 3.593, 5.283], [1.562, 0.902, 5.285], [3.099, 3.583, 5.26], [3.092, 3.584, 7.15], [4.65, 0.886, 7.15], [6.231, 3.598, 7.187], [1.564, 0.903, 7.191], [4.661, 2.691, 7.675], [9.316, 5.378, 7.701], [3.108, 0.004, 7.831], [1.558, 2.69, 7.831], [4.617, 2.666, 9.515], [9.291, 5.365, 9.567], [3.139, 0.047, 9.779], [1.611, 2.695, 9.779], [3.182, 3.617, 10.207], [4.724, 0.948, 10.208], [6.151, 3.551, 10.326], [1.47, 0.849, 10.362], [4.588, 4.241, 11.835], [5.967, 1.853, 11.836], [9.053, 5.227, 12.867], [4.216, 2.435, 12.984], [5.973, 5.168, 12.966], [7.462, 2.589, 12.966], [4.319, 0.517, 14.13], [2.607, 3.483, 14.13], [5.9, 3.407, 14.071], [5.872, 1.586, 15.279], [2.771, 1.6, 15.233], [4.309, 4.292, 15.279], [5.824, 5.229, 16.453], [8.977, 5.183, 16.457], [7.44, 2.43, 16.453], [2.77, 3.393, 17.656], [5.875, 3.392, 17.611], [4.323, 0.702, 17.656], [5.922, 1.588, 18.779], [2.715, 1.568, 18.774], [4.336, 4.336, 18.779], [5.884, 5.191, 19.991], [8.987, 5.189, 19.986], [7.437, 2.501, 19.991], [2.719, 3.432, 21.221], [5.93, 3.424, 21.209], [4.331, 0.64, 21.221]]}}], "notes_on_the_results": {"notes": ["the search could add or remove atoms at the chemical potentials given, as if from a reservoir, and the interface energy includes what that gained; had the two crystals been their only source, with pure elements left over, the same cells would give 1.19 J/m², or less if those elements reacted in turn"]}, "run_times": ["structure search with the learned potential PET-MAD (108 atoms): 468 s on 16 vCPUs (AMD EPYC).", "r²SCAN relaxation in our DFT code (108 atoms): 312 s on 16 vCPUs (AMD EPYC).", "r²SCAN single point in our DFT code (108 atoms): 181 s on 16 vCPUs (AMD EPYC)."]}